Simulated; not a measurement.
{"formula": "La6GaSn", "space_group": "P4/mmm", "property": "Mössbauer parameters", "of": {"nucleus": "119Sn"}, "method": {"name": "r²SCAN", "program": "dft", "known_error": "In our tests its isomer shifts missed 27 measured ones by 0.12 mm/s on average, and its splittings were typically a quarter off, and too large for tin(II)."}, "notes": ["The parameters are for atoms at rest. Velocities are for the γ ray of 23.87 keV. The splitting has the sign of eQVzz, for the excited level's tabulated quadrupole moment Q of −132 mb (Stone, IAEA, INDC(NDS)-0833, 2021).", "The hyperfine field rests on the calculated magnetic order, leaves out its orbital and dipolar parts, and isn't given as a value. At Sb in Pd₂MnSb it was 15% too large (Phys. Rev. C 13, OSTI 7362589).", "The isomer shift is against CaSnO₃ or SnO₂, from the density at the nucleus by a straight line that is fitted to the measured shifts of 27 sites. How well it ranks similar crystals hasn't been tested.", "Spin–orbit coupling is left out, which can move the gradients at and beside Sn. In our tests it moved some heavy elements' by next to nothing, and Bi's in Bi₂Se₃ by over half.", "The gradients are those of the magnetic state, whose order, uneven filling of the orbitals or slight distortion can give a site a gradient or an asymmetry that the structure's symmetry forbids."], "caution": "The crystal's structure or ground state is in some doubt; see the notes after the results.", "structure": {"cell": {"a": 5.004, "c": 9.98}, "sites": [["La", "1a", 0, 0, 0], ["La", "1b", 0, 0, 0.5], ["La", "4i", 0, 0.5, 0.2443], ["Ga", "1c", 0.5, 0.5, 0], ["Sn", "1d", 0.5, 0.5, 0.5]], "relaxed_in": "r²SCAN", "starting_structure": "a calculated one from the Alexandria database"}, "values": {"sites": {"Sn": {"isomer_shift_mm_per_s": 1.79, "quadrupole_splitting_mm_per_s": -0.1, "Vzz_1e21_V_per_m2": 1.15, "asymmetry": 0, "Vzz_axis": "along c", "contact_hyperfine_field_T": null}}}, "ground_state": {"method": "r²SCAN", "program": "dft", "energy_above_hull_meV_per_atom": 47, "magnetic_order": "ferromagnetic", "kind_of_order_is_decided_in_this_method": false}, "notes_on_the_results": {"notes": ["At Sn the calculation gives a contact hyperfine field of −2.3 T, counted as positive along the crystal's net spin moment.", "By Löwdin's projections, Sn's valence shell holds 1.36 s and 3.01 p electrons, of which the p orbital along the axis of Vzz holds 0.99 electrons, and the two across it 1.01 each on average. These counts move charge from anions to cations, so they compare only between sites with like neighbours, and to about 0.03 electron. In our tests an imbalance of under 0.2 electron followed the gradient poorly. In a few test crystals an s electron was worth about +3.6 mm/s of shift, and a p electron −0.4.", "The remaining notes are on the crystal's structure and ground state.", "The magnetic order is undecided, since the lowest states are too close to rank with confidence. DFT often gives a metal weak moments that the real one lacks, so this one's may not be real."]}, "run_times": {"this_property": ["r²SCAN single point with electric field gradients, 2 runs (8 atoms, spin-polarised): 57 s (810 k-points) and 63 s (1,536 k-points) on 16 vCPUs (AMD EPYC).", "r²SCAN single point (8 atoms, 384 k-points, spin-polarised): 1.8 min on 4 vCPUs (AMD EPYC).", "Together these used 39 vCPU-minutes."]}}